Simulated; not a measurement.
{"title": "Later ligand exchange, on amorphous InGaZnO₄ with 6.9 OH per nm²: first AlMe₂(OiPr) monomer binds at O–H and loses Me as CH₄; and in this step the grafted group loses Me as CH₄ to another O–H", "sort": "later ligand exchange", "process": "Steps of this sort occur in a precursor's half-cycle of atomic layer deposition. These molecules and this surface are one of many combinations that were calculated for comparison, and need not be a working process.", "equation": "O–H* + O–AlMe(OiPr)* → (O)₂Al(OiPr)* + CH₄", "notation": "A star marks what is bound to the surface. The atoms before a grafted atom count the surface's hydrogens that its ligands have taken, and it may be bonded to more. Me is methyl and OiPr is isopropoxo.", "surface": "amorphous InGaZnO₄ with 6.9 OH per nm², carrying the product of O–H* + AlMe₂(OiPr) → O–AlMe(OiPr)* + CH₄. Its Al atom is bonded to two O of the face's own", "molecules": ["AlMe₂(OiPr), isopropoxodimethylaluminium (DMAI)", "CH₄, methane"], "series": [{"series": "on several surfaces: first AlMe₂(OiPr) monomer binds at X–H and loses Me as CH₄; and in this step the grafted group loses Me as CH₄ to another X–H", "what_changes": "the surface", "here": "amorphous InGaZnO₄ with 6.9 OH per nm²"}, {"series": "on amorphous InGaZnO₄ with 6.9 OH per nm²: first a precursor of Al binds at O–H and loses Me as CH₄; and in this step the grafted group loses Me as CH₄ to another O–H", "what_changes": "the rest of the precursor", "here": "AlMe₂(OiPr) monomer"}, {"series": "on amorphous InGaZnO₄ with 6.9 OH per nm²: AlMe₂(OiPr) monomer loses one Me after another, the first as it arrives from the gas", "what_changes": "the number of ligands already lost", "here": 1}], "method": {"slab": "The slab was cut from a glass that the learned potential PET-MAD-S 1.6 quenched from the melt, and that r²SCAN+rVV10 relaxed to zero stress. Its lower part is held, and carries three split water molecules. That potential placed the water, and annealed the slab, and r²SCAN+rVV10 then chose among several forms. This is one patch of 1.2 nm² of one glass, whose sites differ from each other and from other patches'. For this record DFT relaxed all but the 49 held atoms of the slab's 120 (AlGa₁₂In₁₂Zn₁₂C₄H₂₃O₅₆), in a periodic cell of 10.83 by 10.76 Å at 88° (1.16 nm²) that is 27.5 Å high.", "dft": "Plane-wave PAW DFT in our DFT code, with a cutoff of 540 eV (around which the plane waves fade out), the Γ point alone, Gaussian smearing of 0.01 eV and a dipole correction. Each gas is one molecule in a box, at the same cutoff. Structures were converged on r²SCAN+rVV10's own forces, to 0.03 eV/Å unless a doubt says otherwise, by our optimiser, in which a learned potential only chooses the next point. Each energy is then a single point with a search for lower electronic states, magnetic ones included. The values in HSE06-D3(BJ), rev-vdW-DF2, RPBE and ωB97M-V are such single points on r²SCAN+rVV10's structures, and not those methods' own minima or saddles. RPBE has no dispersion term, so can put a state that dispersion binds, as it does a large adsorbed molecule, far too high.", "search": "Paths were searched with the potential PET-MAD (PET-MAD-S 1.6, learned from r²SCAN without spin), with D3(BJ) added. From 12 choices of reacting atoms it relaxed 224 poses with the bonds half made, tried to climb from 32 of them to saddles, and drove the bonds from 20 other starts, and found 17 paths, repeats included. The choices were of these sorts: at an OH bonded to one Ga and one In, with that group's own hydrogen; at an OH bonded to one Ga, with that group's own hydrogen; at an OH bonded to two Zn, with that group's own hydrogen; at an OH bonded to one In and one Zn, with that group's own hydrogen; at an OH bonded to one Ga and one In, with the proton of a neighbour, an OH bonded to two Zn; at an OH bonded to one In and one Zn, with the proton of a neighbour, an OH bonded to two Zn; at an OH bonded to one Ga, with the proton of a neighbour, an OH bonded to one Ga and one In; at an O atom bonded to three Ga, with the proton of a neighbour, an OH bonded to one Ga; and 4 more. A second learned potential made 186 further searches for saddles. The path that is given began as the second potential's proposal. 9 of the lowest paths were then tried in DFT. The record gives one that runs downhill from the gas if there is one, and otherwise the lowest, preferring those without side reactions. Each saddle has a negative curvature in DFT, and was followed down on both sides. A lower path, or another reaction altogether, may exist.", "zero_point_terms": "They are harmonic, from the vibrations of 15 atoms at and around the reacting bonds, with all the others held. Each is for r²SCAN+rVV10's own states, and needn't suit a method whose value is between others.", "warnings": "The optimiser's points go through the program's interface for dynamics, which can warn of a trajectory's energy whenever the search jumps to an unrelated structure. A real change of electronic state at a given structure shows against its single point, and is then listed as a doubt."}, "known_errors": ["This sort of step missed our check against measurements. Against 4 measured apparent activation energies, of silanes with silica's OH and of water with Al–CH₃, with zero-point terms added, r²SCAN+rVV10 was off by 0.27 eV on average (31% of their mean size), and too low in 2. On the same structures the error was 0.26 eV (30%) in HSE06-D3(BJ), 0.28 eV (33%) in rev-vdW-DF2, 0.48 eV (56%) in RPBE. Of 5 differences over 0.3 eV between those cases, r²SCAN+rVV10 had the right sign in 3, and was off by 0.45 eV (55%) on average. One reference was measured in supercritical CO₂, and one is our slope through two measured rates. No barrier of a metal precursor, or on a nitride, was checked. As a rough test of energies, one molecule's ligand exchanges in r²SCAN+rVV10 released this share of a whole cycle's measured heat, which includes the film's condensation: 72% for Al₂O₃.", "In 97 random steps of this kind, searched with one potential, a second search with twice the tries found a path more than 0.1 eV lower, or one with no barrier, in 16, where barriers averaged 0.9 eV. Three slower ones hadn't ended, and neither search can find a mechanism that wasn't among its routes.", "On our structures, mostly of non-metals, VASP's single points repeated 133 of r²SCAN+rVV10's barriers to 0.008 eV on average (1% of their mean size), and 159 reaction energies to 0.012 eV (1%). A finer k-mesh moved such values by under 0.01 eV on average (under 1%), and by 0.17 eV at most.", "Energies are electronic ones, extrapolated to no smearing, with no zero-point, thermal or entropy terms and no spin–orbit coupling. They hold for this slab and coverage, and the slab's size wasn't varied for this case."], "reacting_bonds": {"site_and_mechanism": "at an O atom bonded to three Ga, with the proton of a neighbour, an OH bonded to one Ga and one In", "bonds_to_form": ["H103–C106", "Al105–O79"], "bonds_to_break": ["O102–H103", "Al105–C106"]}, "outcome": "Three saddles were found on the path.", "values": [{"quantity": "barrier", "definition": "The energy of saddle 2 less that of the surface before the step. It's the path's largest rise from a minimum to a later saddle. In HSE06-D3(BJ), another of the path's saddles or minima gives a larger value, which is the one given.", "eV": {"r²SCAN+rVV10": 2.15, "HSE06-D3(BJ)": 2.06, "rev-vdW-DF2": 2.05, "RPBE": 1.99}, "agreement": "The slab's 3 methods with dispersion span 0.10 eV, or 5% of r²SCAN+rVV10's value.", "zero_point_term_to_add_eV": {"r²SCAN+rVV10": -0.03}}, {"quantity": "reverse barrier, out of an earlier well", "definition": "The energy of saddle 2 less that of intermediate 3. It's the largest such rise on the way back from the path's end. In RPBE, another of the path's saddles or minima gives a larger value, which is the one given. Intermediate 3 comes before the step's own change is complete, and from the path's end back to it the largest rise is only 1.34 eV in r²SCAN+rVV10.", "eV": {"r²SCAN+rVV10": 1.95, "HSE06-D3(BJ)": 1.89, "rev-vdW-DF2": 1.83, "RPBE": 1.81}, "agreement": "The slab's 3 methods with dispersion span 0.12 eV, or 6% of r²SCAN+rVV10's value.", "zero_point_term_to_add_eV": {"r²SCAN+rVV10": -0.07}}, {"quantity": "reaction energy", "definition": "The energy of the products apart less that of the surface before the step. It's negative where the step releases energy. The surface after was relaxed from this path's end, and may not be in its lowest form.", "eV": {"r²SCAN+rVV10": 1.0, "HSE06-D3(BJ)": 0.9, "rev-vdW-DF2": 0.76, "RPBE": 0.06}, "agreement": "The slab's 3 methods with dispersion agree on the sign, and span 0.24 eV, or 24% of r²SCAN+rVV10's value. RPBE, without dispersion, has the same sign as r²SCAN+rVV10.", "zero_point_term_to_add_eV": {"r²SCAN+rVV10": -0.04}}, {"quantity": "reaction energy to the lowest product found", "definition": "The same equation's energy, to the lowest product of a separate search over sites and conformers, which a learned potential proposed and DFT relaxed. No path to that product was calculated. This case's series take this value. Its route or site, before it relaxed: with the proton of an OH bonded to one Ga and one In, the Al keeping the bonds that it has. In it O76 is bonded to Ga65 and In63; Al105 is bonded to O82, O69, O79 and O113. The surface has also rebuilt (In31–O102, In64–O72 and O79–Ga84 parted), which the value includes.", "eV": {"r²SCAN+rVV10": 0.75, "HSE06-D3(BJ)": 0.57, "rev-vdW-DF2": 0.49, "RPBE": -0.26}, "agreement": "The slab's 3 methods with dispersion agree on the sign, and span 0.26 eV, or 35% of r²SCAN+rVV10's value. RPBE, without dispersion, has the opposite sign to r²SCAN+rVV10."}, {"quantity": "reaction energy before anything leaves", "definition": "The energy of the path's end less that of the surface before the step.", "eV": {"r²SCAN+rVV10": 0.79, "HSE06-D3(BJ)": 0.68, "rev-vdW-DF2": 0.59, "RPBE": 0.18}, "agreement": "The slab's 3 methods with dispersion agree on the sign, and span 0.20 eV, or 25% of r²SCAN+rVV10's value. RPBE, without dispersion, has the same sign as r²SCAN+rVV10.", "zero_point_term_to_add_eV": {"r²SCAN+rVV10": -0.01}}, {"quantity": "desorption energy of what leaves", "definition": "The energy of the products apart less that of the path's end. It includes the surface's relaxation afterwards, and no barrier to it was searched for.", "eV": {"r²SCAN+rVV10": 0.21, "HSE06-D3(BJ)": 0.22, "rev-vdW-DF2": 0.17, "RPBE": -0.12}, "agreement": "The slab's 3 methods with dispersion agree on the sign, and span 0.05 eV, or 24% of r²SCAN+rVV10's value. RPBE, without dispersion, has the opposite sign to r²SCAN+rVV10.", "zero_point_term_to_add_eV": {"r²SCAN+rVV10": -0.03}}], "rate_constants": {"about": "log₁₀ of rates in s⁻¹ over one saddle at one site, by harmonic transition-state theory. Each takes its method's energies, and r²SCAN+rVV10's quantum vibrations of the atoms that the zero-point terms cover, with those under 50 cm⁻¹ raised to that. The spread is that of the methods with dispersion. It isn't the whole error, since tunnelling, other paths, anharmonic motion and the other atoms' entropy are left out. None is given where a barrier is too low for the theory, or from a molecule that the method binds by under 3kT. They haven't been checked against measurements, and aren't rates of growth or etching.", "tables": [{"of": "From the surface before the step over saddle 2.", "rates": [{"celsius": 100, "log10_per_second": {"r²SCAN+rVV10": -16.4, "HSE06-D3(BJ)": -14.8, "rev-vdW-DF2": -14.9, "RPBE": -14.1}, "spread_in_decades": 1.6}, {"celsius": 200, "log10_per_second": {"r²SCAN+rVV10": -10.3, "HSE06-D3(BJ)": -9.0, "rev-vdW-DF2": -9.1, "RPBE": -8.5}, "spread_in_decades": 1.3}, {"celsius": 300, "log10_per_second": {"r²SCAN+rVV10": -6.3, "HSE06-D3(BJ)": -5.3, "rev-vdW-DF2": -5.4, "RPBE": -4.8}, "spread_in_decades": 1.0}, {"celsius": 400, "log10_per_second": {"r²SCAN+rVV10": -3.5, "HSE06-D3(BJ)": -2.6, "rev-vdW-DF2": -2.7, "RPBE": -2.3}, "spread_in_decades": 0.9}]}, {"of": "Backwards from intermediate 3 over saddle 2. In RPBE another saddle or minimum gives a larger rise, so there the step is probably slower.", "rates": [{"celsius": 100, "log10_per_second": {"r²SCAN+rVV10": -12.8, "HSE06-D3(BJ)": -11.9, "rev-vdW-DF2": -11.2, "RPBE": null}, "spread_in_decades": 1.6}, {"celsius": 200, "log10_per_second": {"r²SCAN+rVV10": -7.4, "HSE06-D3(BJ)": -6.7, "rev-vdW-DF2": -6.1, "RPBE": null}, "spread_in_decades": 1.3}, {"celsius": 300, "log10_per_second": {"r²SCAN+rVV10": -3.8, "HSE06-D3(BJ)": -3.3, "rev-vdW-DF2": -2.8, "RPBE": null}, "spread_in_decades": 1.0}, {"celsius": 400, "log10_per_second": {"r²SCAN+rVV10": -1.4, "HSE06-D3(BJ)": -0.9, "rev-vdW-DF2": -0.5, "RPBE": null}, "spread_in_decades": 0.9}]}]}, "notes": ["Where two minima follow each other on the path, the saddle between them wasn't located. They can differ in conformation or in bonding."], "states": {"about": "All of these are r²SCAN+rVV10's, unless a key names another method. An atom's number is its place in the cell, and a bonded neighbour is any atom within about 1.3 times the sum of the covalent radii, which at a saddle can be a mere contact. Energies count from the surface before the step, with any arriving gas far away. An imaginary wavenumber is from DFT's curvature along a direction that the optimiser's model gave, so its size is a lower limit. Stiff vibrations are the harmonic ones above 1300 cm⁻¹, of the atoms around the reacting bonds alone. A slab's gap and edges are those of the whole thin slab at its k-points, surface states and underside included, so they aren't the material's own. Where a molecule has no bound empty level, its LUMO is a state of its box. The dipole is the whole cell's, and is positive where its positive end is on top.", "in_order": [{"state": "the surface before the step", "is": "a minimum", "energy_eV": 0.0, "lengths_Å": {"H103–C106": 5.35, "Al105–O79": 3.22, "O102–H103": 0.98, "Al105–C106": 1.94}, "stiff_vibrations_per_cm": [1451, 1453, 3012, 3082, 3086, 3498], "bonded_neighbours_Å": {"O79": "Ga70 1.86, Ga81 1.88, Ga84 1.95", "O102": "H103 0.98, Ga84 1.90, In31 2.15", "H103": "O102 0.98", "Al105": "O69 1.76, O82 1.79, O113 1.86, C106 1.94", "C106": "H108 1.09, H109 1.09, H107 1.09, Al105 1.94"}, "bader_charges_e": {"O79": -1.32, "O102": -1.27, "H103": 0.62, "Al105": 2.51, "C106": -0.73}, "gap_eV": {"r²SCAN+rVV10": 1.86, "HSE06-D3(BJ)": 3.0}, "band_edges_from_the_vacuum_eV": {"r²SCAN+rVV10": {"highest_filled": -5.75, "lowest_empty": -3.89}, "HSE06-D3(BJ)": {"highest_filled": -6.57, "lowest_empty": -3.58}}, "dipole_e_Å": -0.29}, {"state": "the path's start", "is": "a minimum", "energy_eV": 0.0, "lengths_Å": {"H103–C106": 5.35, "Al105–O79": 3.22, "O102–H103": 0.98, "Al105–C106": 1.94}}, {"state": "saddle 1", "is": "a saddle", "energy_eV": 0.7, "lengths_Å": {"H103–C106": 5.47, "Al105–O79": 2.35, "O102–H103": 0.99, "Al105–C106": 1.97}, "angles_deg": {"O102–H103–C106": 77, "Al105–C106–H103": 48, "C106–Al105–O79": 160}, "imaginary_wavenumber_per_cm": 95, "stiff_vibrations_per_cm": [1450, 1460, 3004, 3071, 3092, 3289], "bonded_neighbours_Å": {"O79": "Ga70 1.81, Ga81 1.85, Al105 2.35", "O102": "H103 0.99, Ga84 1.85, In31 2.16", "H103": "O102 0.99", "Al105": "O69 1.81, O82 1.86, O113 1.89, O79 2.35, C106 1.97", "C106": "H109 1.09, H108 1.09, H107 1.10, Al105 1.97"}, "bader_charges_e": {"O79": -1.35, "O102": -1.31, "H103": 0.65, "Al105": 2.52, "C106": -0.69}, "gap_eV": {"r²SCAN+rVV10": 1.93, "HSE06-D3(BJ)": 3.06}, "dipole_e_Å": -0.45, "other_bonds_since_the_reactants": "O79–Ga84 parted"}, {"state": "intermediate 1", "is": "a minimum", "energy_eV": 0.39, "lengths_Å": {"H103–C106": 6.12, "Al105–O79": 1.86, "O102–H103": 0.99, "Al105–C106": 1.97}, "other_bonds_since_the_reactants": "O79–Ga84 parted"}, {"state": "intermediate 2", "is": "a minimum", "energy_eV": 0.39, "lengths_Å": {"H103–C106": 6.17, "Al105–O79": 1.86, "O102–H103": 0.99, "Al105–C106": 1.97}, "other_bonds_since_the_reactants": "O79–Ga84 parted"}, {"state": "saddle 2", "is": "a saddle", "energy_eV": 2.15, "lengths_Å": {"H103–C106": 3.2, "Al105–O79": 1.86, "O102–H103": 0.98, "Al105–C106": 2.35}, "angles_deg": {"O102–H103–C106": 84, "Al105–C106–H103": 105, "C106–Al105–O79": 173}, "imaginary_wavenumber_per_cm": 235, "stiff_vibrations_per_cm": [1434, 1450, 2980, 3044, 3069, 3330], "bonded_neighbours_Å": {"O79": "Ga70 1.80, Ga81 1.86, Al105 1.86", "O102": "H103 0.98, Ga84 1.82", "H103": "O102 0.98", "Al105": "O82 1.78, O69 1.82, O113 1.84, O79 1.86, C106 2.35", "C106": "H108 1.10, H109 1.10, H107 1.10, Al105 2.35, Ga84 2.35"}, "bader_charges_e": {"O79": -1.42, "O102": -1.29, "H103": 0.62, "Al105": 2.56, "C106": -0.56}, "gap_eV": {"r²SCAN+rVV10": 1.12, "HSE06-D3(BJ)": 1.87}, "dipole_e_Å": -0.28, "other_bonds_since_the_reactants": "Ga84–C106 formed, and In31–O102, In64–O72 and O79–Ga84 parted"}, {"state": "intermediate 3", "is": "a minimum", "energy_eV": 0.2, "lengths_Å": {"H103–C106": 3.39, "Al105–O79": 1.8, "O102–H103": 0.97, "Al105–C106": 4.0}, "stiff_vibrations_per_cm": [1465, 1471, 3022, 3095, 3132, 3702], "bonded_neighbours_Å": {"O79": "Al105 1.80, Ga70 1.81, Ga81 1.87", "O102": "H103 0.97, Ga84 1.89, In31 2.22", "H103": "O102 0.97", "Al105": "O82 1.70, O69 1.74, O79 1.80, O113 1.86", "C106": "H109 1.09, H108 1.09, H107 1.09, Ga84 1.95"}, "bader_charges_e": {"O79": -1.45, "O102": -1.26, "H103": 0.6, "Al105": 2.56, "C106": -0.42}, "gap_eV": {"r²SCAN+rVV10": 1.93, "HSE06-D3(BJ)": 3.07}, "dipole_e_Å": -0.34, "other_bonds_since_the_reactants": "Ga84–C106 formed, and In64–O72, O79–Ga84 and O82–Ga84 parted"}, {"state": "intermediate 4", "is": "a minimum", "energy_eV": 0.39, "lengths_Å": {"H103–C106": 2.79, "Al105–O79": 1.8, "O102–H103": 0.98, "Al105–C106": 3.82}, "other_bonds_since_the_reactants": "Zn60–O102 and Ga84–C106 formed, and In31–O102, In64–O72, O79–Ga84 and O82–Ga84 parted"}, {"state": "saddle 3", "is": "a saddle", "energy_eV": 2.12, "lengths_Å": {"H103–C106": 1.4, "Al105–O79": 1.78, "O102–H103": 1.26, "Al105–C106": 3.95}, "angles_deg": {"O102–H103–C106": 161, "Al105–C106–H103": 93, "C106–Al105–O79": 158}, "imaginary_wavenumber_per_cm": 1418, "stiff_vibrations_per_cm": [1411, 1437, 1723, 3003, 3083, 3118], "bonded_neighbours_Å": {"O79": "Al105 1.78, Ga70 1.83, Ga81 1.89", "O102": "H103 1.26, Ga84 1.88, Zn60 1.98", "H103": "O102 1.26, C106 1.40, Ga84 1.86", "Al105": "O82 1.74, O69 1.76, O79 1.78, O113 1.82", "C106": "H107 1.09, H108 1.09, H109 1.10, H103 1.40, Ga84 2.33"}, "bader_charges_e": {"O79": -1.46, "O102": -1.29, "H103": 0.43, "Al105": 2.57, "C106": -0.43}, "gap_eV": {"r²SCAN+rVV10": 1.66, "HSE06-D3(BJ)": 2.57}, "dipole_e_Å": -0.29, "other_bonds_since_the_reactants": "Zn60–O102 and Ga84–C106 formed, and In31–O102, O49–Zn60, In64–O72 and O79–Ga84 parted"}, {"state": "the path's end", "is": "a minimum", "energy_eV": 0.79, "lengths_Å": {"H103–C106": 1.09, "Al105–O79": 1.78, "O102–H103": 2.91, "Al105–C106": 4.45}, "bonded_neighbours_Å": {"O79": "Al105 1.78, Ga70 1.83, Ga81 1.90", "O102": "Ga84 1.76, Zn60 1.98", "H103": "C106 1.09", "Al105": "O69 1.76, O82 1.76, O79 1.78, O113 1.81", "C106": "H109 1.09, H103 1.09, H107 1.09, H108 1.09"}, "bader_charges_e": {"O79": -1.46, "O102": -1.28, "H103": 0.02, "Al105": 2.56, "C106": 0.0}, "gap_eV": {"r²SCAN+rVV10": 1.71, "HSE06-D3(BJ)": 2.87}, "dipole_e_Å": -0.29, "other_bonds_since_the_reactants": "Zn60–O102 formed, and In31–O102, O49–Zn60, In64–O72 and O79–Ga84 parted"}, {"state": "the surface after the step", "is": "a minimum", "lengths_Å": {"Al105–O79": 1.78}, "bonded_neighbours_Å": {"O79": "Al105 1.78, Ga70 1.83, Ga81 1.90", "O102": "Ga84 1.76, Zn60 1.98", "Al105": "O82 1.76, O69 1.76, O79 1.78, O113 1.81"}, "bader_charges_e": {"O79": -1.46, "O102": -1.29, "Al105": 2.56}, "gap_eV": {"r²SCAN+rVV10": 1.71, "HSE06-D3(BJ)": 2.87}, "band_edges_from_the_vacuum_eV": {"r²SCAN+rVV10": {"highest_filled": -5.6, "lowest_empty": -3.89}, "HSE06-D3(BJ)": {"highest_filled": -6.45, "lowest_empty": -3.58}}, "dipole_e_Å": -0.3, "other_bonds_since_the_reactants": "Zn60–O102 formed, and In31–O102, O49–Zn60, In64–O72 and O79–Ga84 parted"}, {"state": "the leaving gas", "is": "a molecule of CH₄", "lengths_Å": {"H103–C106": 1.09}, "bonded_neighbours_Å": {"H103": "C106 1.09", "C106": "H108 1.09, H103 1.09, H107 1.09, H109 1.09"}, "bader_charges_e": {"H103": -0.01, "C106": 0.02}, "homo_lumo_gap_eV": {"r²SCAN+rVV10": 9.74, "HSE06-D3(BJ)": 10.18}}]}, "structures": {"about": "Positions in Å of the reacting groups and the atoms that hold them, with the vacuum along +z. The slab is periodic in its plane, so two bonded atoms may be printed a cell apart. The minima and saddles are r²SCAN+rVV10's.", "the path's start": "In31 13.18 5.44 13.25; Zn60 14.92 8.65 14.19; O69 10.68 6.73 16.93; Ga70 8.39 3.40 14.96; O79 9.07 5.10 15.35; Ga81 7.98 6.14 16.47; O82 11.33 4.27 17.13; Ga84 10.98 5.39 15.53; O102 12.02 6.67 14.58; H103 12.51 7.32 15.12; Al105 10.56 5.49 18.18; C106 11.18 5.63 20.02; H107 11.10 4.68 20.56; H108 10.61 6.37 20.59; H109 12.23 5.93 20.06; O113 8.70 5.47 18.13", "saddle 1": "In31 13.26 5.39 13.26; Zn60 14.88 8.66 14.15; O69 10.62 6.61 16.87; Ga70 8.39 3.30 15.07; O79 8.91 4.84 15.86; Ga81 7.58 6.05 16.28; O82 11.27 4.14 17.14; Ga84 11.37 5.37 15.69; O102 12.91 6.27 15.20; H103 13.14 7.18 15.50; Al105 9.99 5.26 17.91; C106 10.48 5.10 19.81; H107 9.97 4.26 20.30; H108 10.27 5.98 20.41; H109 11.55 4.89 19.89; O113 8.17 5.76 18.08", "saddle 2": "In31 13.37 5.38 13.25; Zn60 14.83 8.68 14.18; O69 10.52 6.46 15.79; Ga70 8.36 3.29 15.11; O79 8.57 4.68 16.23; Ga81 7.39 6.10 16.54; O82 11.30 4.16 17.16; Ga84 12.20 5.71 16.20; O102 13.87 6.39 15.93; H103 13.86 7.36 16.13; Al105 10.01 5.39 17.17; C106 11.70 6.53 18.34; H107 11.22 6.11 19.23; H108 11.57 7.62 18.38; H109 12.76 6.33 18.52; O113 8.62 6.14 18.11", "saddle 3": "In31 13.33 5.36 13.22; Zn60 14.78 8.05 14.61; O69 10.97 6.71 16.57; Ga70 8.31 3.28 15.00; O79 8.77 4.83 15.85; Ga81 7.51 6.13 16.43; O82 11.43 4.28 17.33; Ga84 12.57 5.76 16.28; O102 14.18 6.57 15.78; H103 14.13 6.43 17.03; Al105 10.04 5.28 17.01; C106 13.69 6.07 18.30; H107 13.70 5.04 18.66; H108 12.84 6.58 18.75; H109 14.60 6.55 18.68; O113 8.68 5.89 18.04", "the path's end": "In31 13.35 5.32 13.19; Zn60 14.76 7.87 14.70; O69 10.95 6.75 16.50; Ga70 8.32 3.31 15.02; O79 8.76 4.83 15.95; Ga81 7.51 6.14 16.54; O82 11.57 4.41 17.30; Ga84 12.51 5.80 16.09; O102 14.14 6.43 15.91; H103 14.21 7.71 18.52; Al105 10.08 5.32 17.04; C106 13.25 7.71 19.05; H107 12.89 6.68 19.12; H108 12.52 8.31 18.51; H109 13.38 8.11 20.05; O113 8.76 5.93 18.11"}, "run_times": ["search for the lowest product with the learned potential PET-MAD and D3(BJ), 2 runs (120 to 125 atoms): 649 to 1,095 s each on 16 vCPUs (AMD EPYC).", "first guesses at the step's saddles with the learned potential PET-MAD and D3(BJ), 2 runs (120 to 125 atoms): 575 to 1,032 s each on 16 vCPUs (AMD EPYC).", "relaxations with a learned potential, and not DFT, 2 runs (115 to 120 atoms): 17 to 61 s each on one shared H100.", "checks of the proposed structures with the learned potential PET-MAD and D3(BJ), 3 runs (120 to 125 atoms): 40 to 323 s each on 8 vCPUs (AMD EPYC, Intel Xeon).", "r²SCAN+rVV10 relaxation in our DFT code, with the learned potential PET-MAD choosing the steps, 11 runs (105 to 120 atoms): 41 to 143 s each on 16 vCPUs (AMD EPYC, Intel Xeon).", "r²SCAN+rVV10 single point in our DFT code, with a search for lower electronic states, 20 runs (105 to 120 atoms): 56 to 299 s each on 16 vCPUs (AMD EPYC, AMD EPYC 9755, Intel Xeon, Intel Xeon 6975P-C).", "r²SCAN+rVV10 relaxation of a molecule in our DFT code, with the learned potential PET-MAD choosing the steps, 3 runs (5 to 20 atoms): 15 to 46 s each on 8 vCPUs (AMD EPYC, Intel Xeon).", "r²SCAN+rVV10 single point of a molecule in our DFT code, with a search for lower electronic states, 3 runs (5 to 20 atoms): 17 to 39 s each on 8 vCPUs (AMD EPYC, Intel Xeon).", "search for the step's paths with the learned potential PET-MAD and D3(BJ) (120 atoms): 8,946 s on 16 vCPUs (AMD EPYC).", "searches for saddles and their ends with a learned potential, and not DFT, 3 runs (120 atoms): 32 to 560 s each on one shared H100.", "turning groups about their bonds, with no energies: 4 s on 4 vCPUs (Intel Xeon).", "r²SCAN+rVV10 search for saddles and their ends in our DFT code, with the learned potential PET-MAD choosing the steps (120 atoms): 3,612 s on 16 vCPUs (Intel Xeon).", "rev-vdW-DF2 single point in our DFT code, with a search for lower electronic states, 3 runs (115 to 120 atoms): 46 to 131 s each on 16 vCPUs (AMD EPYC, Intel Xeon).", "RPBE single point in our DFT code, with a search for lower electronic states, 3 runs (115 to 120 atoms): 30 to 52 s each on 16 vCPUs (AMD EPYC).", "HSE06-D3(BJ) single point in our DFT code, with a search for lower electronic states, 3 runs (115 to 120 atoms): 17 to 18 s each on one H100.", "ωB97M-V single point in our DFT code, with a search for lower electronic states, 2 runs (115 to 120 atoms): 30 to 34 s each on one H100.", "rev-vdW-DF2 single point of a molecule in our DFT code, with a search for lower electronic states (5 atoms): 30 s on 8 vCPUs (Intel Xeon).", "RPBE single point of a molecule in our DFT code, with a search for lower electronic states (5 atoms): 18 s on 8 vCPUs (Intel Xeon).", "HSE06-D3(BJ) single point of a molecule in our DFT code, with a search for lower electronic states (5 atoms): 31 s on 8 vCPUs (Intel Xeon).", "rev-vdW-DF2 single points on 5 structures in our DFT code, with a search for lower electronic states (120 atoms): 448 s on 16 vCPUs (Intel Xeon).", "RPBE single points on 5 structures in our DFT code, with a search for lower electronic states (120 atoms): 182 s on 16 vCPUs (AMD EPYC).", "HSE06-D3(BJ) single points on 5 structures in our DFT code, with a search for lower electronic states (120 atoms): 84 s on one H100.", "r²SCAN+rVV10 force constants by finite differences in our DFT code, 7 runs (115 to 120 atoms): 583 to 1,523 s each on 16 vCPUs (AMD EPYC, Intel Xeon).", "r²SCAN+rVV10 force constants by finite differences in our DFT code (5 atoms): 165 s on 8 vCPUs (Intel Xeon)."]}